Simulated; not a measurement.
{"formula": "Zr4CN", "space_group": "Imma", "property": "surface energy and work function", "of": {"face": "(1 0 1)", "terminations": ["4 Zr, with CN2 at 1.30 Å beneath it as cut", "C, with 4 Zr at 1.40 Å beneath it as cut"]}, "method": {"name": "r²SCAN on a slab", "program": "dft", "known_error": "In our r²SCAN tests on four faces of Fe and Ni, work functions were 0.25 to 1.0 eV too low, and Fe's mean surface energy matched measurement; other magnets' are untested."}, "notes": ["The slab was started in the crystal's magnetic order, and no other was tried at the face.", "The surface stress is rough: in our test on one face of a metal, it went from 0.8 to 1.9 N/m with the mesh and the thickness.", "The cut breaks 32.0 Zr–Zr (3.30 to 3.48 Å) and 8.0 Zr–C (2.28 to 2.29 Å) bonds per nm², for the two new faces together.", "The slab's two sides differ, so its energy and stress are their means, and any pair of numbers is in the order of the terminations.", "The slab is bare and stoichiometric. A learned potential (PET-OMat) chose its cut and starting positions, from which r²SCAN relaxed it, with its middle held. A reconstruction may have been missed, and no other thickness was tried."], "caution": "Some of these results are doubtful; see the notes after them.", "structure": {"cell": {"a": 6.603, "b": 6.585, "c": 9.294}, "sites": [["Zr", "8h", 0, 0.0087, 0.2447], ["Zr", "8i", 0.2367, 0.25, 0.0049], ["C", "4c", 0.25, 0.25, 0.25], ["N", "4a", 0, 0, 0]], "relaxed_in": "r²SCAN", "starting_structure": "a calculated one from the Alexandria database", "slab": {"atoms": 24, "thickness_A": 10.8, "surface_cell": {"a": 6.58, "b": 6.58, "gamma": 60.0}}}, "values": {"mean_surface_energy_J_per_m2": 2.19, "work_function_eV": [3.9, 4.99], "mean_tensile_surface_stress_averaged_over_directions_N_per_m": 0.4, "outer_atoms_move_out_from_slab_middle_A": [{"Zr": -0.04}, {"C": -0.26}]}, "ground_state": {"method": "r²SCAN", "program": "dft", "energy_above_hull_meV_per_atom": 42, "magnetic_order": "ferromagnetic", "kind_of_order_is_decided_in_this_method": false}, "notes_on_the_results": {"notes": ["The final run leaves forces of up to 0.37 eV/Å, so the slab isn't fully relaxed.", "Another cut of this face gives 2.19 J/m².", "The remaining notes are on the crystal's structure and ground state.", "Another structure of this formula, one from Alexandria in space group I4_1md, lies 8 meV per atom below the crystal.", "The magnetic order is undecided, since the lowest states are too close to rank with confidence. DFT often gives a metal weak moments that the real one lacks, so this one's may not be real."]}, "run_times": {"this_property": ["The learned potential PET-OMat, first guess at the structure, which DFT may not use (12 atoms): 9 s on 4 vCPUs (Intel Xeon).", "The learned potential PET-OMat, screening and relaxations of candidate slabs, 3 runs (at most 96 atoms): from 40 s (1 face) to 4.4 min (12 faces) on 16 vCPUs (AMD EPYC), summing to 5.8 min.", "r²SCAN relaxation in a fixed cell, 5 runs (spin-polarised, cell with vacuum): from 67 s (24 atoms, 36 k-points, 5 steps) to 5.7 min (48 atoms, 24 k-points, 7 steps) on 16 vCPUs, summing to 14 min.", "r²SCAN single point, 10 runs (spin-polarised): from 43 s (12 atoms, 1,053 k-points) to 7.8 min (48 atoms, 45 k-points, cell with vacuum) on 16 vCPUs, summing to 32 min.", "Together these used 14 vCPU-hours.", "These runs were for 5 cuts of its faces together."]}}